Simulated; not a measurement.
{"formula": "Cs2TlCrF6", "space_group": "Fm-3m", "property": "Bader charges", "method": {"name": "r²SCAN+U (U = 1 eV on Cr), with Bader's analysis of the density", "program": "our DFT code", "known_error": "In our tests on over 100 crystals, our DFT code's and VASP's mean charges of an element differed by 0.01 e in the median, and by about 0.3 e at most, in perchlorates, where our DFT code's match a calculation with all the electrons."}, "notes": ["A Bader charge is not an oxidation state: in a salt it's usually smaller, and in an alloy it also counts how the atoms share the space.", "Our own script averages the atoms' charges, and gives any maximum of the density on a bond between two like atoms of a non-metal or metalloid to those atoms.", "The values leave out spin–orbit coupling.", "The remaining notes are on the crystal's structure and ground state.", "In our tests on five chlorides and bromides, the gap in r²SCAN with a U was up to 1.5 eV too narrow. We have tested no fluoride, whose gap may be several eV too narrow.", "With spin–orbit coupling a gap in r²SCAN+U is usually too narrow, so it needn't be nearer the real one than the gap without.", "r²SCAN+U can choose the wrong magnetic order, or give one to a crystal that really has none."], "caution": "The crystal's structure or ground state is in some doubt; see the notes after the results.", "values": {"mean_charges_e": {"Cs": 0.92, "Tl": 0.89, "Cr": 2.04, "F": -0.79}, "mean_basin_volumes_Å3": {"Cs": 34.4, "Tl": 26.3, "Cr": 7.5, "F": 15.1}}, "structure": {"cell": {"a": 9.172}, "sites": [["Cs", "8c", 0.25, 0.25, 0.25], ["Tl", "4a", 0, 0, 0], ["Cr", "4b", 0.5, 0.5, 0.5], ["F", "24e", 0.2905, 0, 0]], "relaxed_in": "r²SCAN+U (U = 1 eV on Cr)", "starting_structure": "a calculated one from the Materials Project"}, "ground_state": {"method": "r²SCAN+U", "program": "our DFT code", "energy_above_hull_meV_per_atom": 0, "magnetic_order": "antiferromagnetic", "kind_of_order_is_decided_in_this_method": false}, "notes_on_the_results": {"notes": ["The remaining notes are on the crystal's structure and ground state.", "The magnetic order is undecided, since the lowest states are too close to rank with confidence.", "The gap depends on the order: in r²SCAN+U and on the same k-points, another state, with a net moment of 3.0 μB per formula unit, has a gap that is 0.17 eV narrower."]}, "run_times": {"this_property": ["Our DFT code, r²SCAN+U single point with Bader charges (20 atoms, 108 k-points, spin-polarised): 32 s on 16 vCPUs (Intel Xeon)."]}}